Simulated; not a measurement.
{"conductor": "NiSi (MnP type)", "space_group": "Pnma", "grain_boundary": "asymmetric 64° boundary (-1 -3 5)/(-2 0 1)", "series": ["Asymmetric high-angle grain boundaries in NiSi (MnP type)"], "method_of_the_energies": "Plane-wave PAW DFT in our DFT code, at 0 K, without vibrations or spin–orbit coupling. The periodic cell has 320 atoms, and two boundaries about 16 Å apart, which an inversion makes alike. r²SCAN relaxed its atoms (to 0.015 eV/Å, on a coarser mesh, and without the program's test for saddles) and its third vector. The energies are single points on a mesh of 16 k-points in the whole zone, in a single layer along the normal, with a Gaussian smearing of 0.15 eV extrapolated to none, and with the search for lower electronic states on. Those in PBEsol and RPBE are on r²SCAN's structures, scaled evenly to each method's own bulk volume. The plane waves fade out smoothly around 480 eV in r²SCAN, 450 eV in PBEsol and 450 eV in RPBE. The boundary's energy is the excess over the perfect crystal, strained as each grain is, on the same k-points in the plane, so that much of their error cancels.", "method_of_the_resistance": "Landauer transmission at zero bias between two semi-infinite perfect crystals, from plane-wave PAW DFT in our DFT code, in r²SCAN, PBEsol and LAK (the meta-GGA of Lebeda, Aschebrock and Kümmel), all on one structure. The junction's potential comes from a slab of 472 atoms, with about 15 Å or more of each crystal, k-points that span 38 Å or more, a Gaussian smearing of 0.1 eV and no search for lower electronic states. Each crystal's potential comes from a bulk run of its own. The plane waves fade out smoothly around 480 eV in r²SCAN, 360 eV in PBEsol and 570 eV in LAK. The conductance per area, G, is averaged over the electrons' energies at 300 K, with the atoms at rest, and is summed over 42 inequivalent k-points in r²SCAN, on a fixed mesh of 10×8. With G₁ and G₂ the perfect crystals' ballistic conductances, the specific resistance is 1/G − (1/G₁ + 1/G₂)/2, a formula that takes the arriving electrons' directions to be randomised. 1 fΩ m² is 10⁻¹⁵ Ω m². The junction is one boundary of the periodic cell, cut midway to the next on each side, and not relaxed again. The program's second, refined self-consistent run was left out.", "structure_found_by": "Learned potentials only proposed the structures. 4 independent searches, and one more from their best, made 6,384 trials on the learned PET-MAD-XS, many with annealing, that varied the grains' slide and the boundary's number of atoms, and exchanged unlike atoms, at the crystal's own composition. The learned PET-MAD ranked the best, and another learned potential annealed the lowest again. r²SCAN relaxed 23 candidates, and this is the lowest that ended soundly, as the relaxation's mesh ranked them. No larger repeat was tried, and the search kept the boundary to a layer about 10 Å thick.", "tests": "These tests began from our usual meshes, which have a single layer of k-points along the normal. We tested one randomly drawn high-angle boundary in each of nine conductors, in r²SCAN. Grains about 1.7 times as thick changed the energy by at most 3%. Outside MoSi2, they changed the resistance by 4% in Cu and by under 2% in the rest. In six, 18 Å of each crystal in place of 11, and a finer sum over k-points, each changed the resistance by under 1%. MoSi2's changed by 7% with a longer slab and by 2% with a finer sum. Searches twice as long, from other seeds, changed the energy by at most 1.9% for eight boundaries in elemental metals and eight in compounds, but two of their resistances by 5 and 9%. For one boundary each in CoAl, RhAl, IrAl, NiSi and NiSi2, 22 Å of each crystal in place of 15 changed the resistance by at most 0.4%, though a crystal's potential had strayed by up to 0.5 eV. On 15 ordered grain boundaries in 11 conductors, 25 Å of each crystal in the slab changed the resistance by at most 0.5%. As a second code, SIESTA with TBtrans repeated 21 of our smaller general boundaries and faults in PBEsol, on the same structures and by the same formula. Of those, 9 had guests, and all were drawn at random. Our DFT code's whole resistance differed from SIESTA's by a median 0.9%, and by at most 19%.", "lab_check": "We found no usable measurement of the resistance of a boundary or fault in such a compound. On elemental metals' clean boundaries this method missed its lab check, as in earlier studies, since real polycrystals resisted up to several times as much. These energies haven't been compared with measurements.", "geometry": {"chosen": "At random, from the boundaries with unlike planes on the two sides that fit a small periodic cell, are turned by over 15° and lie over 10° from a symmetric one. It stands for a general boundary, but isn't a draw from a real film's.", "lower grain": {"plane": "(-1 -3 5)", "along_x": "[1 -2 -1]"}, "upper grain": {"plane": "(-2 0 1)", "along_x": "[0 -1 0]"}, "disorientation_deg": 64, "that_smallest_equivalent_rotation's_axis_from_the_boundary's_normal_deg": 90, "largest_strain_of_either_grain_in_the_plane_percent": 0.65, "r²SCAN_lattice_constants_A": [5.111, 3.345, 5.569]}, "energy_J_m2": {"r²SCAN": 1.19, "PBEsol": 1.19, "RPBE": 1.05}, "resistance": {"r²SCAN": {"specific_resistance_fOhm_m2": 2.32, "conductance_per_fOhm_m2": 0.2506, "perfect_crystal's_ballistic_conductance_per_fOhm_m2": {"lower grain": 0.561, "upper grain": 0.64}, "percent_of_channels_reflected": {"lower grain": 55.3, "upper grain": 60.8}, "percent_that_must_reflect_for_want_of_a_channel_at_the_same_wavevector_of_this_cell": {"lower grain": 3.0, "upper grain": 15.0}, "change_in_the_resistance_on_every_other_k_point_percent": -1.0}, "PBEsol": {"specific_resistance_fOhm_m2": 2.23, "conductance_per_fOhm_m2": 0.2571, "perfect_crystal's_ballistic_conductance_per_fOhm_m2": {"lower grain": 0.566, "upper grain": 0.646}, "percent_of_channels_reflected": {"lower grain": 54.6, "upper grain": 60.2}, "percent_that_must_reflect_for_want_of_a_channel_at_the_same_wavevector_of_this_cell": {"lower grain": 3.0, "upper grain": 15.0}, "change_in_the_resistance_on_every_other_k_point_percent": -1.1}, "LAK": {"specific_resistance_fOhm_m2": 2.4, "conductance_per_fOhm_m2": 0.2449, "perfect_crystal's_ballistic_conductance_per_fOhm_m2": {"lower grain": 0.558, "upper grain": 0.633}, "percent_of_channels_reflected": {"lower grain": 56.1, "upper grain": 61.3}, "percent_that_must_reflect_for_want_of_a_channel_at_the_same_wavevector_of_this_cell": {"lower grain": 3.0, "upper grain": 14.0}, "change_in_the_resistance_on_every_other_k_point_percent": -1.0}}, "its_range_across_methods_as_percent_of_their_mean": 7.2, "resistivity_that_one_such_boundary_across_a_line_every_10_nm_would_add_uOhm_cm": {"r²SCAN": 23.2, "PBEsol": 22.3, "LAK": 24.0}, "resistance_over_that_of_a_wall_that_scatters_every_electron_at_random": {"r²SCAN": 1.4, "PBEsol": 1.3, "LAK": 1.4}, "copper_by_the_same_methods": {"of": "the mean of six asymmetric high-angle grain boundaries", "specific_resistance_fOhm_m2": {"r²SCAN": 0.185, "PBEsol": 0.184, "LAK": 0.19}, "this_one's_over_that": {"r²SCAN": 13, "PBEsol": 12, "LAK": 13}}, "another_form_of_this_boundary": {"about": "In r²SCAN, the highest form on which one of the searches ended, as the relaxation's mesh ranked them.", "energy_J_m2": 1.22, "specific_resistance_fOhm_m2": 2.32}, "the_boundary": {"about": "In r²SCAN, against the perfect crystal with as many atoms. An atom is disturbed if its dozen or so nearest neighbours lie, as a root mean square, over 0.23 Å from their places on either side, where one of the wrong element counts as missing.", "repeat's_area_A2": 122.6, "excess_volume_A3_per_A2": 0.16, "disturbed_atoms_per_nm2": 53.0, "thickness_of_their_layer_A": 6.8, "change_in_pairs_within_2.52_A_per_nm2": {"Si–Si": 4.1, "Si–Ni": -13.9, "Ni–Ni": 6.5}, "shortest_distances_A": {"Si–Si": {"here": 2.39, "in_the_bulk": 2.65}, "Si–Ni": {"here": 2.19, "in_the_bulk": 2.26}, "Ni–Ni": {"here": 2.41, "in_the_bulk": 2.64}}, "roomiest_hole's_distance_to_its_atoms_A": {"here": 2.14, "in_the_bulk": 1.93}}, "structure": {"repeat_in_the_plane_A": [[10.0638, 0.0, 0.0], [-0.0565, 12.1828, 0.0]], "lower_crystal": {"fills_the_heights_below_A": -0.069, "vectors_A": [[-10.0638, 0.0, 0.0], [0.0565, -12.1828, 0.0], [-2.6057, -4.362, 0.7774]], "atoms_A": [["Ni", 6.057, 12.019, 2.477], ["Ni", 7.764, 13.31, -1.009], ["Ni", 8.69, 15.805, -0.922], ["Ni", 6.983, 14.514, 2.564], ["Si", 8.371, 11.217, -0.014], ["Si", 6.106, 13.567, 0.653], ["Si", 6.376, 16.607, 1.569], ["Si", 8.641, 14.258, 0.901]]}, "atoms_between_A": [["Si", 1.636, 0.98, -0.008], ["Si", 8.371, 11.203, 0.008], ["Si", 1.237, 6.455, 0.117], ["Ni", 3.926, 0.746, 0.126], ["Ni", 4.838, 3.234, 0.213], ["Ni", 2.554, 4.602, 0.524], ["Ni", 3.478, 7.102, 0.615], ["Si", 6.147, 1.372, 0.689], ["Si", 5.76, 6.849, 0.783], ["Si", 9.018, 8.786, 0.82], ["Ni", 1.252, 8.58, 0.886], ["Si", 8.672, 2.061, 0.931], ["Ni", 2.19, 11.077, 0.976], ["Ni", 9.995, 0.23, 1.312], ["Ni", 0.863, 2.727, 1.376], ["Si", 3.492, 9.23, 1.412], ["Si", 3.151, 2.506, 1.519], ["Si", 6.425, 4.406, 1.58], ["Ni", 8.717, 4.181, 1.706], ["Si", 6.028, 9.906, 1.716], ["Ni", 9.635, 6.705, 1.778], ["Ni", 7.329, 8.05, 2.143], ["Si", 0.89, 4.857, 2.171], ["Ni", 8.263, 10.52, 2.233], ["Si", 0.496, 10.326, 2.278], ["Si", 3.829, 0.082, 2.337], ["Si", 3.432, 5.583, 2.439], ["Ni", 6.041, 12.016, 2.561], ["Ni", 7.023, 2.316, 2.6], ["Ni", 4.722, 3.709, 2.88], ["Ni", 5.668, 6.199, 2.985], ["Si", 8.331, 0.448, 3.036], ["Si", 7.949, 5.944, 3.058], ["Si", 1.14, 7.921, 3.097], ["Si", 0.798, 1.192, 3.205], ["Ni", 3.422, 7.717, 3.237], ["Ni", 4.355, 10.176, 3.337], ["Ni", 2.067, 11.52, 3.596], ["Ni", 3.048, 1.842, 3.711], ["Si", 5.649, 8.312, 3.832], ["Si", 8.581, 3.505, 3.917], ["Si", 5.332, 1.629, 3.928], ["Ni", 0.811, 3.313, 3.973], ["Ni", 1.743, 5.836, 4.059], ["Si", 8.152, 8.989, 4.088], ["Ni", 9.522, 7.171, 4.453], ["Ni", 0.362, 9.629, 4.462], ["Si", 3.055, 4.001, 4.487], ["Si", 2.693, 9.527, 4.726], ["Si", 5.897, 11.373, 4.81], ["Si", 5.601, 4.684, 4.821], ["Ni", 8.202, 11.096, 4.938], ["Ni", 9.17, 1.405, 4.942], ["Si", 0.385, 11.759, 5.16], ["Ni", 7.812, 5.295, 5.219], ["Ni", 6.919, 2.802, 5.3], ["Si", 0.028, 5.052, 5.357], ["Si", 3.378, 7.05, 5.401], ["Si", 2.984, 0.256, 5.55], ["Ni", 5.663, 6.804, 5.751], ["Ni", 6.492, 9.297, 5.789], ["Ni", 5.168, 0.998, 6.115], ["Si", 0.632, 2.675, 6.176], ["Si", 7.955, 7.347, 6.214], ["Ni", 2.946, 2.455, 6.224], ["Ni", 4.285, 10.676, 6.285], ["Si", 0.38, 8.117, 6.354], ["Si", 7.478, 0.718, 6.367], ["Ni", 3.908, 4.936, 6.448], ["Ni", 1.664, 6.234, 6.572], ["Si", 5.245, 3.134, 6.87], ["Ni", 2.521, 8.873, 6.924], ["Ni", 0.357, 10.298, 6.946], ["Ni", 1.111, 0.6, 7.028], ["Si", 4.702, 8.478, 7.108], ["Si", 8.192, 10.096, 7.113], ["Si", 7.846, 3.803, 7.215], ["Ni", 10.014, 4.38, 7.515], ["Si", 2.243, 4.04, 7.757], ["Ni", 9.119, 1.872, 7.777], ["Si", 2.524, 11.141, 7.792], ["Si", 5.286, 6.106, 7.967], ["Si", 5.917, 10.534, 8.025], ["Ni", 6.667, 7.879, 8.055], ["Ni", 9.141, 8.05, 8.199], ["Si", 2.842, 1.441, 8.242], ["Si", 3.035, 6.922, 8.289], ["Si", 0.621, 6.36, 8.547], ["Si", 9.655, 11.78, 8.588], ["Ni", 7.451, 0.078, 8.595], ["Si", 7.929, 5.903, 8.636], ["Ni", 4.62, 0.127, 8.675], ["Ni", 6.181, 4.125, 8.742], ["Ni", 3.951, 9.815, 9.027], ["Ni", 3.862, 4.779, 9.21], ["Ni", 1.073, 9.963, 9.226], ["Ni", 7.741, 9.875, 9.283], ["Si", 0.828, 2.155, 9.315], ["Si", 7.476, 2.292, 9.368], ["Si", 4.774, 2.403, 9.442], ["Ni", 1.066, 4.397, 9.703], ["Si", 5.969, 8.67, 10.168], ["Ni", 6.044, 6.296, 10.186], ["Ni", 9.394, 6.335, 10.367], ["Ni", 2.422, 6.41, 10.376], ["Si", 9.375, 8.72, 10.387], ["Si", 2.555, 8.667, 10.399], ["Ni", 9.268, 0.948, 10.506], ["Ni", 2.764, 0.984, 10.577], ["Ni", 6.05, 0.937, 10.66], ["Si", 4.311, 11.507, 10.797], ["Si", 0.951, 11.649, 10.8], ["Si", 7.593, 11.509, 10.869], ["Si", 6.021, 4.236, 11.129], ["Si", 9.367, 4.259, 11.223], ["Si", 2.714, 4.266, 11.229], ["Si", 4.312, 7.047, 11.534], ["Ni", 0.984, 2.728, 11.563], ["Ni", 7.73, 2.746, 11.573], ["Ni", 4.363, 2.74, 11.627], ["Si", 7.662, 7.093, 11.629], ["Ni", 4.342, 9.42, 11.655], ["Ni", 7.599, 9.429, 11.762], ["Si", 0.892, 7.182, 11.777], ["Ni", 0.93, 9.539, 11.78], ["Ni", 2.643, 11.395, 12.529], ["Ni", 9.309, 11.398, 12.543], ["Ni", 5.941, 11.374, 12.56], ["Si", 9.365, 1.517, 12.724], ["Si", 2.683, 1.546, 12.745], ["Si", 6.021, 1.532, 12.796], ["Ni", 6.008, 5.918, 12.839], ["Ni", 2.641, 5.912, 12.893], ["Ni", 9.322, 5.911, 12.931], ["Si", 7.656, 4.362, 13.207], ["Si", 4.345, 4.379, 13.217], ["Si", 0.96, 4.378, 13.239], ["Si", 2.647, 9.308, 13.425], ["Si", 5.962, 9.302, 13.456], ["Si", 9.317, 9.329, 13.469], ["Ni", 4.314, 7.753, 13.737], ["Ni", 7.649, 7.774, 13.804], ["Ni", 0.945, 7.791, 13.882], ["Si", 0.942, 12.105, 13.955], ["Si", 7.639, 12.107, 13.987], ["Si", 4.279, 12.125, 13.993], ["Ni", 0.986, 2.281, 14.108], ["Ni", 7.696, 2.285, 14.142], ["Ni", 4.344, 2.294, 14.171], ["Ni", 5.991, 4.228, 14.907], ["Ni", 9.339, 4.225, 14.911], ["Ni", 2.665, 4.225, 14.918], ["Si", 5.974, 6.577, 15.011], ["Si", 2.656, 6.59, 15.037], ["Si", 9.329, 6.588, 15.069], ["Ni", 5.961, 10.933, 15.175], ["Ni", 2.614, 10.934, 15.179], ["Ni", 9.324, 10.952, 15.2], ["Si", 4.282, 9.369, 15.476], ["Si", 7.653, 9.396, 15.514], ["Si", 0.933, 9.409, 15.538]], "upper_crystal": {"fills_the_heights_above_A": 15.671, "vectors_A": [[-3.3546, 0.0, 0.0], [0.0565, -12.1828, 0.0], [-0.0239, 5.0283, 2.3216]], "atoms_A": [["Ni", 2.62, 9.252, 17.232], ["Ni", 0.95, 7.766, 13.823], ["Ni", 0.944, 9.448, 11.788], ["Ni", 2.614, 10.934, 15.197], ["Si", 2.632, 6.577, 15.038], ["Si", 0.941, 9.395, 15.534], ["Si", 0.932, 12.122, 13.982], ["Si", 2.623, 9.305, 13.486]]}}, "run_times": ["r²SCAN relaxation of the bulk, in our DFT code (8 atoms): 39 s on 16 vCPUs (AMD EPYC).", "r²SCAN relaxation of the two strained crystals, in our DFT code (8 atoms): 29 s on one H200.", "search for the boundary's low forms, on the learned potentials PET-MAD-XS and PET-MAD, 5 runs: 7,653 to 7,709 s each on 32 vCPUs (AMD EPYC).", "anneals by molecular dynamics, and relaxations with a learned potential, and not DFT, 3 runs (320 to 340 atoms): 404 to 469 s each on one shared H100.", "r²SCAN relaxation of a form of the boundary, in our DFT code, 23 runs (320 to 340 atoms): 15 to 31 s each on one H100.", "r²SCAN single points of the grains' perfect crystals, in our DFT code, 2 runs (8 atoms): 11 to 16 s each on one H100.", "r²SCAN single point of the bicrystal, in our DFT code, 2 runs (320 to 332 atoms): 69 to 73 s each on one H100.", "PBEsol relaxation of the bulk, in our DFT code (8 atoms): 23 s on 16 vCPUs (AMD EPYC).", "PBEsol single point of the bicrystal, in our DFT code (320 atoms): 38 s on one H100.", "PBEsol single points of the grains' perfect crystals, in our DFT code (8 atoms): 13 s on one H100.", "RPBE relaxation of the bulk, in our DFT code (8 atoms): 23 s on 16 vCPUs (AMD EPYC).", "RPBE single point of the bicrystal, in our DFT code (320 atoms): 40 s on one H100.", "RPBE single points of the grains' perfect crystals, in our DFT code (8 atoms): 12 s on one H100.", "r²SCAN transmission in our DFT code, 2 runs (472 to 478 atoms): 236 to 241 s each on one H100.", "PBEsol transmission in our DFT code (472 atoms): 187 s on one H100.", "LAK transmission in our DFT code (472 atoms): 575 s on one H100."]}